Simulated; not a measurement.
{"material": "amorphous B₄₉C₂₄H₁₇N₁₀ at 2.634 g/cm³", "family": "covalent amorphous films", "design": {"base": "B", "second": "H", "second_percent": 17, "third": "C", "third_percent": 24, "fourth": "N", "fourth_percent": 10, "packing": 98}, "nominal_atomic_percent": {"B": 49.0, "C": 24.0, "H": 17.0, "N": 10.0}, "method": "One cell of this glass, which learned potentials quenched from the melt and DFT then relaxed. One cell's values scatter about the glass's. Springs hindered gas molecules from forming while it was hot, and where there is Si they also hinder any O from bonding to C or H. The density is an input. So fast a quench leaves far more dangling bonds than a real film has, and the composition may really crystallise or unmix. VASP then calculated the cells in r²SCAN+rVV10 at one k-point, without spin. A cell counts as relaxed if no force is over 0.15 eV/Å. A learned potential proposes how the ions follow a strain or a field, and directions in which it slides are pinned. That can leave one cell's modulus a fifth too high. The moduli are Voigt's averages, an upper bound. Neighbours are counted within 0.4 Å of the sum of their covalent radii but not across four-membered rings, and their means are over the atoms other than hydrogen. The mean bond length averages each kind of bond's median, and leaves out bonds to hydrogen. The formation energy is from the elements' crystals and molecules, whose runs had their own cutoff and k-meshes, with no correction. The electrons' responses are plain r²SCAN's. The spectrum is of independent electrons on a finer mesh, with the empty bands raised by HSE06's shift. The index is at 633 nm, from ε∞ in a finite field, with that spectrum's dispersion. A defect's absorption can pull a cell's index below √ε∞.", "check_against_measurements": {"summary": "Against measurements on deposited films, at their measured densities, this method's mean error, and its root-mean-square error in a change, were: Young's modulus 15% high and 31% (9 cases, and 4 with no value); index 31% high and 76% (10 cases, and 7 with no value); dielectric constant κ 4% low and 23% (13 cases, and 1 with no value). Over amorphous materials of all sorts, they were 1% high and 2% for 50 bond lengths, and 1% high and 13% for 53 coordination numbers. The index did no better than predicting no change. No formation energy or thermal conductivity was compared.", "properties": {"Young's modulus": {"bar": "missed, with an error in a change of 31%, against a bar of 22% and 143% for predicting no change", "least_change_taken_as_resolved": "37%"}, "dielectric constant κ": {"bar": "missed, with an error in a change of 23%, against a bar of 15% and 40% for predicting no change", "least_change_taken_as_resolved": "27%"}, "mean bond length": {"bar": "missed, with an error in a change of 2.7% among films, against a bar of 2% and 22% for predicting no change", "least_change_taken_as_resolved": "4%"}, "mean coordination number": {"bar": "missed, with an error in a change of 13% (15% among films), against a bar of 10% and 69% for predicting no change", "least_change_taken_as_resolved": "17%"}}, "failed": {"refractive index": "an error in a change of 76%, against a bar of 3.5% and 18% for predicting no change"}}, "atoms_in_the_cell": {"B": 54, "C": 27, "H": 19, "N": 11}, "density_g_per_cm3": 2.634, "youngs_modulus_gpa": 376.959, "mean_coordination": 4.424, "mean_bond_length_angstrom": 1.634, "formation_energy_ev_per_atom": 0.047, "pressure_gpa": 16.358, "static_dielectric_constant": 11.767, "refractive_index": 2.999, "bulk_modulus_gpa": 249.897, "shear_modulus_gpa": 150.954, "electronic_dielectric_constant": 8.324, "hse06_gap_between_levels_at_gamma_ev": 1.564, "failures": [], "structure_from_the_learned_potential": {"cubic_cell_side_angstrom": 8.801, "positions_angstrom": {"B": [[4.765, 8.205, 1.33], [1.54, 8.121, 2.377], [6.913, 4.814, 3.806], [3.653, 5.196, 6.889], [2.892, 8.665, 3.296], [2.485, 1.261, 4.297], [3.621, 7.985, 0.105], [5.519, 4.338, 0.693], [1.193, 1.485, 6.782], [1.464, 6.42, 2.303], [7.049, 6.012, 0.516], [7.878, 8.496, 6.483], [2.722, 8.726, 1.419], [2.173, 8.366, 4.982], [4.52, 8.373, 2.954], [8.444, 4.703, 6.005], [4.699, 5.081, 5.008], [3.585, 0.029, 6.433], [3.678, 2.244, 1.241], [0.196, 3.673, 7.797], [5.788, 2.982, 5.072], [5.737, 0.324, 7.894], [3.825, 1.415, 5.383], [7.524, 7.683, 0.821], [5.721, 7.269, 3.747], [5.112, 2.711, 7.283], [6.505, 4.308, 7.477], [3.6, 3.933, 5.736], [8.7, 1.6, 2.098], [6.866, 0.948, 3.887], [1.987, 4.82, 0.227], [7.575, 6.407, 2.091], [3.63, 7.335, 5.736], [7.857, 8.122, 2.497], [3.501, 1.39, 8.476], [0.148, 0.543, 8.284], [1.219, 1.839, 8.714], [4.116, 1.124, 3.562], [7.116, 0.572, 1.328], [1.49, 6.045, 5.453], [8.357, 5.002, 1.212], [1.992, 2.721, 1.342], [2.742, 3.726, 7.621], [7.014, 2.297, 0.041], [2.018, 3.804, 4.563], [5.337, 7.09, 6.487], [0.074, 4.004, 2.572], [3.268, 3.765, 0.623], [3.749, 7.275, 4.028], [4.085, 3.707, 2.849], [1.708, 7.471, 0.793], [7.4, 2.062, 6.548], [3.165, 5.907, 3.317], [6.102, 2.631, 2.27]], "C": [[3.649, 5.891, 1.792], [4.552, 2.284, 2.598], [1.403, 2.844, 7.448], [8.536, 4.87, 3.806], [5.994, 5.409, 8.426], [3.946, 2.784, 8.311], [0.967, 2.735, 2.535], [6.069, 8.606, 0.528], [8.559, 7.37, 5.886], [7.742, 3.609, 6.933], [4.931, 6.658, 5.048], [3.401, 4.467, 4.053], [2.396, 6.041, 1.023], [8.323, 1.556, 0.526], [4.277, 4.588, 1.56], [0.291, 7.856, 0.019], [1.512, 2.432, 3.965], [2.485, 1.28, 0.808], [4.512, 2.68, 5.823], [0.47, 4.836, 8.729], [6.969, 1.989, 4.993], [0.139, 5.685, 2.56], [0.819, 4.741, 4.991], [4.869, 6.069, 7.621], [0.951, 7.405, 5.01], [7.843, 6.123, 6.196], [2.361, 0.849, 5.881]], "H": [[4.41, 6.704, 1.621], [2.277, 6.749, 7.186], [4.239, 6.72, 8.41], [5.96, 0.139, 5.908], [0.356, 5.696, 8.083], [7.745, 2.612, 4.54], [7.571, 7.894, 4.595], [7.89, 3.91, 1.674], [1.957, 6.121, 3.432], [0.617, 7.201, 3.999], [6.585, 3.707, 2.953], [7.536, 6.248, 7.226], [5.424, 3.94, 7.093], [5.634, 5.604, 2.424], [0.439, 0.369, 3.689], [0.27, 7.22, 7.951], [6.856, 6.098, 5.725], [4.607, 0.585, 4.778], [0.634, 2.24, 4.584]], "N": [[8.502, 0.973, 6.796], [6.263, 1.785, 7.626], [4.045, 0.183, 7.852], [2.687, 6.256, 6.378], [6.272, 3.154, 0.905], [6.274, 8.334, 6.677], [6.376, 6.04, 2.977], [5.96, 4.355, 4.803], [0.314, 0.158, 2.694], [6.96, 8.251, 3.798], [7.072, 1.511, 2.562]]}}, "structure_relaxed_by_dft": {"cubic_cell_side_angstrom": 8.801, "positions_angstrom": {"B": [[4.778, 8.159, 1.383], [1.47, 8.205, 2.417], [6.966, 4.691, 3.773], [3.623, 5.214, 6.941], [2.877, 8.723, 3.296], [2.503, 1.251, 4.341], [3.385, 7.896, 0.305], [5.488, 4.365, 0.663], [1.192, 1.438, 6.803], [1.506, 6.521, 2.24], [7.085, 6.103, 0.403], [7.87, 8.514, 6.519], [2.599, 0.039, 1.478], [2.163, 8.359, 4.918], [4.53, 8.532, 2.98], [8.462, 4.706, 5.982], [4.705, 5.061, 4.942], [3.603, 0.003, 6.503], [3.691, 2.331, 1.255], [0.241, 3.692, 7.757], [5.773, 2.947, 5.065], [5.699, 0.271, 7.906], [3.808, 1.434, 5.437], [7.567, 7.695, 0.822], [5.927, 7.05, 3.802], [5.105, 2.712, 7.303], [6.569, 4.278, 7.432], [3.584, 3.952, 5.728], [8.616, 1.576, 2.115], [6.534, 0.81, 3.811], [2.125, 5.022, 0.016], [7.582, 6.311, 1.993], [3.634, 7.319, 5.735], [7.82, 8.051, 2.55], [3.501, 1.428, 8.486], [0.167, 0.613, 8.286], [1.399, 1.798, 8.584], [4.161, 1.202, 3.595], [7.033, 0.628, 1.239], [1.543, 6.048, 5.385], [8.497, 4.987, 1.192], [1.992, 2.758, 1.395], [2.766, 3.778, 7.626], [6.984, 2.29, 0.061], [2.017, 3.766, 4.595], [5.369, 7.094, 6.451], [0.113, 3.976, 2.587], [3.205, 3.842, 0.695], [3.672, 7.33, 4.035], [4.067, 3.768, 2.859], [1.616, 7.636, 0.821], [7.373, 2.03, 6.508], [3.093, 5.95, 3.331], [6.071, 2.604, 2.224]], "C": [[3.655, 5.973, 1.831], [4.542, 2.356, 2.605], [1.454, 2.857, 7.425], [8.611, 4.869, 3.789], [6.043, 5.37, 8.373], [3.965, 2.845, 8.358], [0.942, 2.694, 2.566], [6.06, 8.518, 0.526], [8.442, 7.412, 5.739], [7.781, 3.575, 6.879], [4.914, 6.652, 4.954], [3.359, 4.488, 4.035], [2.634, 6.336, 0.73], [8.236, 1.529, 0.548], [4.264, 4.66, 1.577], [0.26, 7.895, 8.772], [1.506, 2.406, 3.994], [2.486, 1.379, 0.842], [4.492, 2.693, 5.854], [0.543, 4.9, 8.66], [6.866, 1.874, 4.946], [0.199, 5.727, 2.516], [0.854, 4.737, 4.975], [4.926, 6.068, 7.572], [0.951, 7.387, 5.002], [7.838, 6.113, 6.2], [2.348, 0.792, 5.919]], "H": [[4.503, 6.715, 1.805], [2.26, 6.771, 7.146], [4.446, 6.729, 8.325], [6.094, 0.153, 5.883], [0.268, 5.734, 8.027], [7.707, 2.374, 4.452], [7.753, 7.754, 4.942], [7.941, 3.926, 1.597], [1.93, 6.298, 3.44], [0.616, 7.196, 3.993], [6.687, 3.629, 2.976], [7.614, 6.229, 7.246], [5.49, 3.917, 7.016], [5.644, 5.47, 2.437], [0.252, 0.368, 3.774], [0.313, 7.258, 7.9], [6.857, 5.983, 5.758], [4.521, 0.4, 5.628], [0.625, 2.202, 4.618]], "N": [[8.482, 0.982, 6.789], [6.238, 1.771, 7.638], [3.995, 0.162, 7.939], [2.688, 6.271, 6.356], [6.284, 3.211, 0.907], [6.283, 8.322, 6.678], [6.436, 5.896, 2.937], [5.967, 4.324, 4.79], [0.202, 0.148, 2.777], [6.805, 8.146, 3.617], [6.988, 1.456, 2.525]]}}, "run_times": ["melt and quenches on learned NEPs in LAMMPS, and an anneal on PET-MAD-S 1.6, 6 runs (111 to 116 atoms): 4,031 to 7,888 s each on 4 vCPUs (AMD EPYC, Intel Xeon).", "r²SCAN+rVV10 relaxation in VASP, 6 runs (111 to 116 atoms): 332 to 1,106 s each on 16 vCPUs (AMD EPYC, Intel Xeon).", "r²SCAN response to a field in VASP, 4 runs (111 to 116 atoms): 295 to 857 s each on 16 vCPUs (AMD EPYC, Intel Xeon).", "r²SCAN+rVV10 force constants in VASP, 4 runs (111 to 116 atoms): 283 to 882 s each on 16 vCPUs (AMD EPYC, Intel Xeon).", "r²SCAN+rVV10 elastic constants in VASP, 6 runs (111 to 116 atoms): 380 to 1,165 s each on 16 vCPUs (AMD EPYC, Intel Xeon).", "HSE06 levels in VASP, 4 runs (111 to 116 atoms): 51 to 93 s each on 16 vCPUs (AMD EPYC, Intel Xeon).", "r²SCAN optical spectrum in VASP, 4 runs (111 to 116 atoms): 205 to 366 s each on 16 vCPUs (AMD EPYC, Intel Xeon)."]}